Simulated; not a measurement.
{"formula": "MgGa2SnAs4", "space_group": "I-42m", "property": "surface energy and band edges", "of": {"face": "(0 0 1)", "termination": "half a plane of Ga, with 2 As at 1.37 Å beneath it as cut"}, "method": {"name": "r²SCAN+rVV10 on a slab, with HSE06 for the band edges that are marked so", "program": "dft", "known_error": "In our tests on ten faces, ionisation energies were on average 0.4 eV off in HSE06 and 0.8 in r²SCAN, and up to 1.1 and 1.7 too low (MgO), and seven faces' affinities 0.3 and 0.4 eV off on average, and up to 0.9 and 1.2; the surface energy is untested."}, "notes": ["The cut leaves half of one plane on each side, and a face that ends in a whole plane can have very different values.", "The cut breaks 11.8 Ga–As (2.47 Å) bonds per nm², for the two new faces together.", "The slab is bare and stoichiometric. A learned potential (PET-OMat) chose its cut and starting positions, from which r²SCAN+rVV10 relaxed it, with its middle held. A reconstruction may have been missed.", "The remaining notes are on the crystal's structure and ground state.", "With spin–orbit coupling a gap in r²SCAN+rVV10 is usually too narrow, so it needn't be nearer the real one than the gap without."], "caution": "Some of these results are doubtful; see the notes after them.", "structure": {"cell": {"a": 5.819, "c": 11.735}, "sites": [["Mg", "2a", 0, 0, 0], ["Ga", "4d", 0, 0.5, 0.25], ["Sn", "2b", 0, 0, 0.5], ["As", "8i", 0.2471, 0.2471, 0.1333]], "relaxed_in": "r²SCAN+rVV10", "starting_structure": "a calculated one from the Alexandria database", "slab": {"atoms": 32, "thickness_A": 23.5, "surface_cell": {"a": 5.82, "b": 5.82, "gamma": 90.0}}}, "values": {"surface_energy_J_per_m2": 0.92, "ionisation_energy_eV": 5.09, "electron_affinity_eV": 4.27, "ionisation_energy_hse06_eV": 5.22, "electron_affinity_hse06_eV": 4.05, "gap_at_face_eV": 0.82, "tensile_surface_stress_averaged_over_directions_N_per_m": -0.1, "outer_atoms_move_out_from_slab_middle_A": {"Ga": -1.21}}, "ground_state": {"method": "r²SCAN+rVV10", "program": "dft", "energy_above_hull_meV_per_atom": 24, "magnetic_order": "none"}, "notes_on_the_results": {"notes": ["Relaxing moves Ga atoms by up to 1.2 Å, so the values are of a face that has rearranged, and may no longer end as it was cut.", "The values leave out spin–orbit coupling, which takes the crystal's gap from 0.82 to 0.72 eV, and can move both band edges.", "The remaining notes are on the crystal's structure and ground state.", "At its size, the gap in r²SCAN+rVV10 is typically 20 to 40% too narrow, by our tests, and can be under half the real one."]}, "run_times": {"this_property": ["The learned potential PET-OMat, first guess at the structure, which DFT may not use (8 atoms): 12 s on 4 vCPUs (AMD EPYC).", "The learned potential PET-OMat, screening and relaxations of candidate slabs, 3 runs (at most 128 atoms): from 69 s (1 face) to 4.5 min (13 faces) on 16 vCPUs (AMD EPYC), summing to 7.1 min.", "r²SCAN+rVV10 single point, 21 runs: from 12 s (24 atoms, 16 k-points, cell with vacuum) to 5.0 min (64 atoms, 50 k-points, cell with vacuum) on 16 vCPUs, summing to 22 min.", "r²SCAN+rVV10 single point, 6 runs: from 18 s (8 atoms, 140 k-points) to 57 s (24 atoms, 9 k-points, cell with vacuum) on 4 vCPUs, summing to 3.1 min.", "r²SCAN+rVV10 single point (8 atoms, 144 k-points): 16 s on 4 vCPUs (Intel Xeon 6975P-C).", "r²SCAN+rVV10 relaxation in a fixed cell (24 atoms, 16 k-points, cell with vacuum, 6 steps): 4 s on one H100 GPU.", "r²SCAN+rVV10 relaxation in a fixed cell, 10 runs (cell with vacuum): from 19 s (32 atoms, 16 k-points, 2 steps) to 8.2 min (64 atoms, 21 k-points, 9 steps) on 16 vCPUs, summing to 18 min.", "r²SCAN+rVV10 single point with band energies, 4 runs (cell with vacuum): from 52 s (40 atoms, 16 k-points, bands at 20 k-points) to 1.9 min (64 atoms, 15 k-points, bands at 18 k-points) on 16 vCPUs, summing to 5.2 min.", "r²SCAN+rVV10 single point with band energies, 2 runs (8 atoms, bands at 1 k-point): 5 s (75 k-points) and 6 s (5×5×5 k-mesh) on 4 vCPUs (AMD EPYC).", "HSE06 single point with band energies (8 atoms, 75 k-points, bands at 1 k-point): 19 s on 16 vCPUs (AMD EPYC).", "HSE06 single point, 5 runs (cell with vacuum): from 36 s (24 atoms, 9 k-points) to 6.9 min (48 atoms, 8 k-points) on 16 vCPUs (AMD EPYC), summing to 13 min.", "Together these used 18 vCPU-hours and 4 s of an H100.", "These runs were for 6 cuts of its faces together."]}}